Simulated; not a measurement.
{"formula": "LaTiPt2Al", "space_group": "I-4m2", "property": "orbital make-up of the electronic states", "method": {"name": "r²SCAN, with Löwdin's projections of the states", "program": "our DFT code", "known_error": "In our tests on 61 crystals, our DFT code and VASP agreed within 0.05 eV on a centre and 1 point on a share nine times in ten, but another choice of orbitals often changes a share by 10 to 60% of itself, and typically moves a centre by 0.1 eV, or by 0.3 for an early metal's d and 0.7 for a metal's p."}, "notes": ["Our DFT code projects the states on free atoms' orbitals, made orthogonal by Löwdin's method, and our own script averages over energy, so counts and shares are approximate.", "A shell's centre is the mean energy of the middle 80% of its filled states, over all its element's atoms, and its marks are the means around their 10% and 90% points. Its count includes its share of the bonds, so a formally empty shell has one too.", "Energies are from the Fermi level, and states are counted down to −12 eV, or −17 for La 5d, Ti 3d and Al 3p. A shell may have gaps between its marks, so its centre is a mean and needn't be a level. Weight in a distant band can pull a mark far out, and the centre too.", "Densities of states are of both spins, and are converged to about 5%, except beside narrow peaks and in dips. Those at the Fermi level are averaged over about 0.1 eV, so beside a steep edge they take in its tail.", "The rest of the states lies in shells that aren't named, such as most elements' outer s, or in no orbital, as between the atoms. Most metals' empty p shells aren't projected on, so their neighbours' counts and shares take in part of that weight.", "The d shell of La is wide enough to take in part of the neighbours' states, so its weight in the filled states and at the Fermi level can be too high.", "The f shell of La is empty in the free atom, so its count is mixed in from other states, and its weight in the filled states and at the Fermi level depends much on the projection.", "These states are calculated without spin–orbit coupling, which would split Pt 5d."], "structure": {"cell": {"a": 4.172, "c": 11.534}, "sites": [["La", "2a", 0, 0, 0], ["Ti", "2c", 0, 0.5, 0.25], ["Pt", "4e", 0, 0, 0.3816], ["Al", "2d", 0, 0.5, 0.75]], "relaxed_in": "r²SCAN", "starting_structure": "a calculated one from the Alexandria database"}, "values": {"filled_shells": {"La 5d": {"electrons_per_atom": 2.1, "centre_eV": -2.5, "lower_mark_eV": -5.7, "upper_mark_eV": -0.2}, "La 4f": {"electrons_per_atom": 0.2, "centre_eV": -2.16, "lower_mark_eV": -4.7, "upper_mark_eV": -0.1}, "Ti 3d": {"electrons_per_atom": 2.8, "centre_eV": -2.16, "lower_mark_eV": -4.9, "upper_mark_eV": -0.1}, "Pt 5d": {"electrons_per_atom": 8.9, "centre_eV": -4.01, "lower_mark_eV": -5.0, "upper_mark_eV": -2.8}, "Al 3p": {"electrons_per_atom": 2.3, "centre_eV": -3.18, "lower_mark_eV": -5.7, "upper_mark_eV": -0.3}}, "states_at_the_fermi_level_per_eV_per_atom": 0.94, "mean_states_per_eV_per_atom_in_ranges_from_the_fermi_level": {"−1.5 to 0 eV": 0.61, "−0.3 to 0 eV": 1.08, "0 to 0.3 eV": 0.89, "0 to 1.5 eV": 0.8}, "shares_at_the_fermi_level_percent": {"Ti 3d": 41, "La 5d": 19, "Al 3p": 13, "Pt 5d": 12, "La 4f": 3, "the rest": 12}, "states_at_the_fermi_level_per_eV_per_atom_of_its_element": {"La 5d": 0.91, "La 4f": 0.12, "Ti 3d": 1.9, "Pt 5d": 0.29, "Al 3p": 0.62}}, "ground_state": {"method": "r²SCAN", "program": "our DFT code", "energy_above_hull_meV_per_atom": 7, "magnetic_order": "none"}, "notes_on_the_results": {"notes": ["Within 1.5 eV of the Fermi level the density of states, per eV and atom and averaged over about 0.1 eV, is highest (1.24) at +1.35 eV. Within 1.5 eV of the Fermi level it is lowest (0.27) at −1.15 eV."]}, "run_times": {"this_property": ["Our DFT code, r²SCAN single point with density of states (5 atoms, 9×9×9 k-mesh, 17×17×17 k-mesh for the density of states): 54 s on 4 vCPUs (AMD EPYC)."]}}